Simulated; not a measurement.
{"formula": "C20H14N4", "space_group": "P-1", "property": "relaxed structure and formation energy", "method": {"name": "r²SCAN+rVV10", "program": "dft", "known_error": "On molecular and organic crystals with hydrogen in our tests, none with a Hubbard U, it put 14 formation energies 0.1 eV per atom below their measured enthalpies, and made volumes 5% too small, on average. Its competing phases and elements may have used any of our builds. Put on one zero, their energies agreed within 0.13 meV per atom in nine of ten, but about one magnetic run in fifty ended in another state."}, "notes": ["The hull is built from a list of measured and predicted phases of these elements, in the same method. Most of those were relaxed by a learned potential and then loosely by DFT, which in a few left the potential's cell as it was.", "The formation energy leaves out zero-point energy, which matters with so much hydrogen.", "The cohesive energy is relative to free atoms, and not to free molecules.", "An organic compound can lie far above the hull and still keep, since its bonds change only over high barriers.", "The groups are judged by their atoms' distances, and leave out bonds to metals.", "A label such as C1 counts that element's sites, in the structure's order.", "The formation energy is relative to graphite, H₂ molecules and N₂ molecules.", "Our list of phases has no other structure of this formula, so none was compared.", "In a crystal of molecules, the gap in r²SCAN+rVV10 was typically 35 to 45% narrower than by G₀W₀ in our tests."], "values": {"formation_energy_eV_per_atom": 0.047, "energy_above_hull_meV_per_atom": 217, "cohesive_energy_eV_per_atom": 5.38, "band_gap_eV": 2.09, "gap_is_direct": false, "least_direct_gap_eV": 2.21, "density_g_per_cm3": 1.42, "volume_Å3_per_atom": 9.54, "magnetic_order": "none", "covalent_groups_of_non_metals_per_formula_unit": {"C20H14N4": 1}, "dimensions_of_bonding": 0, "is_polar": false, "nearest_neighbours_Å": {"C–H": 1.08, "C–N": 1.31, "C–C": 1.37}, "neighbours": {"C1, C3, C6 and C7": "1 H at 1.08 Å and 2 C at 1.37 to 1.42 Å (C–C–C 121°)", "C2 and C4": "3 C at 1.40 to 1.44 Å", "C5": "2 C at 1.40 Å and 1 N at 1.42 Å", "C8 and C9": "1 H at 1.08 Å, 1 C at 1.37 Å and 1 N at 1.37 to 1.38 Å (C–C–N 105 to 110°)", "C10": "1 H at 1.08 Å and 2 N at 1.31 and 1.37 Å (N–C–N 111°)", "H1, H2, H3, H4, H5, H6 and H7": "1 C at 1.08 Å", "N1": "3 C (1 at 1.37, 1 at 1.38 and 1 at 1.42 Å)", "N2": "2 C at 1.31 and 1.37 Å (106° apart)"}, "lowest_mixture_of_other_formulas": [{"formula": "C", "share_of_atoms": 0.513}, {"formula": "NH3", "space_group": "P2_13", "share_of_atoms": 0.421, "formation_energy_eV_per_atom": -0.365, "structure_is_from": "the Materials Project"}, {"formula": "CH4", "space_group": "I-43m", "share_of_atoms": 0.066, "formation_energy_eV_per_atom": -0.258, "structure_is_from": "the Materials Project"}], "energy_above_that_mixture_meV_per_atom": 217}, "measured": ["Measured at 150 K: a = 5.671 Å, b = 8.163 Å, c = 8.587 Å, α = 93.01°, β = 104.00° and γ = 93.97° (Lee et al., CrystEngComm, 2011; COD 7206265). The relaxed volume is 5.5% smaller. In the measured cell, the relaxed fractional coordinates put every atom but H within 0.15 Å of its measured place, and every H within 0.28 Å. A measured place of H is often rough, above all where it was found with X-rays, which hardly see H and put it too near the atom that it is bonded to.", "Measured: volume 10.10 Å³/atom (150 K, diffraction)."], "structure": {"cell": {"a": 5.64, "b": 7.892, "c": 8.601, "alpha": 94.76, "beta": 106.38, "gamma": 96.07}, "sites": [["C", "2i", 0.0194, 0.2554, 0.3877], ["C", "2i", 0.0472, 0.8722, 0.8897], ["C", "2i", 0.0906, 0.7468, 0.7759], ["C", "2i", 0.113, 0.0024, 0.1704], ["C", "2i", 0.1543, 0.8775, 0.0585], ["C", "2i", 0.18, 0.134, 0.4466], ["C", "2i", 0.225, 0.0108, 0.3413], ["C", "2i", 0.2416, 0.6207, 0.2036], ["C", "2i", 0.4455, 0.5353, 0.2444], ["C", "2i", 0.4574, 0.2625, 0.8871], ["H", "2i", 0.0146, 0.6491, 0.5257], ["H", "2i", 0.0587, 0.6036, 0.2213], ["H", "2i", 0.208, 0.6508, 0.8209], ["H", "2i", 0.263, 0.138, 0.5769], ["H", "2i", 0.343, 0.9158, 0.3877], ["H", "2i", 0.3641, 0.176, 0.9487], ["H", "2i", 0.4671, 0.4244, 0.3103], ["N", "2i", 0.3061, 0.7507, 0.1195], ["N", "2i", 0.3679, 0.3907, 0.812]], "relaxed_in": "r²SCAN+rVV10", "before_relaxation": {"source": "a measured one from the Crystallography Open Database", "space_group": "P-1", "cell": {"a": 5.671, "b": 8.163, "c": 8.587, "alpha": 93.01, "beta": 104, "gamma": 93.97}, "sites": [["C", "2i", 0.0149, 0.2602, 0.3718], ["C", "2i", 0.0483, 0.8713, 0.8962], ["C", "2i", 0.0923, 0.744, 0.7882], ["C", "2i", 0.1122, 0.0063, 0.1679], ["C", "2i", 0.155, 0.8806, 0.0621], ["C", "2i", 0.1743, 0.1402, 0.4349], ["C", "2i", 0.2223, 0.0173, 0.3368], ["C", "2i", 0.2451, 0.6266, 0.2089], ["C", "2i", 0.4484, 0.5431, 0.2502], ["C", "2i", 0.4535, 0.2556, 0.8768], ["H", "2i", 0.0174, 0.6554, 0.5577], ["H", "2i", 0.0915, 0.6008, 0.2317], ["H", "2i", 0.1971, 0.6619, 0.8286], ["H", "2i", 0.2485, 0.1457, 0.547], ["H", "2i", 0.33, 0.9381, 0.3809], ["H", "2i", 0.3647, 0.1811, 0.9272], ["H", "2i", 0.4584, 0.4464, 0.3075], ["N", "2i", 0.3096, 0.7563, 0.1273], ["N", "2i", 0.3622, 0.3825, 0.8024]]}}, "notes_on_the_results": {"notes": ["DFT reaches this structure both by itself and after a learned potential has taken the relaxation's first steps. No distortion of lower symmetry was looked for, except any that an order of spins or orbitals brings, so the crystal may be unstable against one.", "Its volume ends 5% smaller than in the measured structure from which it began. The calculation leaves out thermal and zero-point expansion.", "The strongest bonds, judged by their lengths, form separate C₂₀H₁₄N₄ groups, and the shortest contact between those is H–H at 2.25 Å. Between atoms other than H it is C–C at 3.15 Å.", "No moments survive from a start with parallel spins.", "The band gap is indirect, from the zone-boundary point k = (0.5, 0, −0.5) to the zone-boundary point k = (0.5, −0.5, 0). The least direct gap lies at the zone-boundary point k = (0.5, 0, −0.5). Here k is in the reciprocal axes of the conventional cell."]}, "run_times": {"relaxation_and_ground_state": ["The learned potential PET-MAD, first guess at the structure, which DFT may not use (38 atoms): 39 s on 4 vCPUs (AMD EPYC).", "r²SCAN+rVV10 single point, 2 runs (38 atoms, 24 k-points, spin-polarised): 8 s each on 16 vCPUs (AMD EPYC).", "r²SCAN+rVV10 relaxation, 4 runs (38 atoms): from 8 s (32 k-points, 2 steps) to 23 s (24 k-points, 15 steps) on 16 vCPUs (AMD EPYC), summing to 57 s.", "r²SCAN+rVV10 single point with band energies, 3 runs (38 atoms, 32 k-points): from 7 s (bands at 15 k-points) to 16 s (bands at 132 k-points) on 16 vCPUs (AMD EPYC), summing to 32 s.", "Together these used 31 vCPU-minutes."]}}